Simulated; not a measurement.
{"formula": "AuNb(PO4)2", "space_group": "C2/m", "property": "shifts of the vibrations at Γ with pressure", "method": {"name": "harmonic modes at Γ, from force constants by perturbation theory in r²SCAN, in cells with 2% less and more volume, with the shape and atoms relaxed", "program": "The DFT code, with our own scripts for the modes and their slopes", "known_error": "In our tests on 14 insulators without moments, half of 62 measured slopes, all under 10 cm⁻¹ per GPa, were met within 0.4, and nine in ten within 1.1."}, "notes": ["A Grüneisen parameter is −d ln ν/d ln V, and a slope is that times the frequency over the bulk modulus, both at zero pressure and 0 K.", "A line whose frequency is imaginary or zero is given no shift.", "In our tests, two codes' Grüneisen parameters differed by up to 0.15 for lines above 170 cm⁻¹, and mostly by up to 0.4 for those from 90 to 150, and none under 90 was compared. For a line near 90 cm⁻¹ that pressure softens fast, they were −5.9 and −4.4.", "Polar modes are taken at their transverse frequencies.", "The cell's angles change too, so the axes' changes needn't add up to the volume's.", "A negative frequency is an imaginary one.", "Wavevectors q are in the reciprocal axes of the conventional cell.", "The values leave out spin–orbit coupling.", "The remaining notes are on the crystal's structure and ground state.", "In our tests on compounds of Rh, Ir, Pd, Pt or Au with oxygen or a halogen, the gap in r²SCAN was typically 30 to 50% narrower than HSE06's, which may itself be too wide.", "With spin–orbit coupling a gap in r²SCAN is usually too narrow, so it needn't be nearer the real one than the gap without."], "caution": "Some of these results are doubtful; see the notes after them.", "values": {"highest_mode_slope_cm-1_per_GPa": null, "highest_mode_gruneisen_parameter": null, "least_gruneisen_parameter_of_modes_from_50_cm-1": null, "modes": [{"frequency_cm-1": -42, "symmetry": "Bg", "allowed_in": "Raman", "gruneisen_parameter": null, "slope_cm-1_per_GPa": null, "kinetic_energy_and_motion": "O 100%; turns PO₄ groups"}, {"frequency_cm-1": 70, "symmetry": "Au", "allowed_in": "infrared", "gruneisen_parameter": null, "slope_cm-1_per_GPa": null, "kinetic_energy_and_motion": "Au 56%, O 18%, Nb 17%"}, {"frequency_cm-1": 75, "symmetry": "Bu", "allowed_in": "infrared", "gruneisen_parameter": null, "slope_cm-1_per_GPa": null, "kinetic_energy_and_motion": "Au 53%, O 21%, Nb 18%"}, {"frequency_cm-1": 76, "symmetry": "Bg", "allowed_in": "Raman", "gruneisen_parameter": null, "slope_cm-1_per_GPa": null, "kinetic_energy_and_motion": "O 91%; turns PO₄ groups"}, {"frequency_cm-1": 131, "symmetry": "Ag", "allowed_in": "Raman", "gruneisen_parameter": null, "slope_cm-1_per_GPa": null, "kinetic_energy_and_motion": "O 88%; turns PO₄ groups"}, {"frequency_cm-1": 144, "symmetry": "Bu", "allowed_in": "infrared", "gruneisen_parameter": null, "slope_cm-1_per_GPa": null, "kinetic_energy_and_motion": "Au 47%, O 30%, Nb 18%"}, {"frequency_cm-1": 175, "symmetry": "Au", "allowed_in": "infrared", "gruneisen_parameter": null, "slope_cm-1_per_GPa": null, "kinetic_energy_and_motion": "O 98%; turns PO₄ groups"}, {"frequency_cm-1": 194, "symmetry": "Bg", "allowed_in": "Raman", "gruneisen_parameter": null, "slope_cm-1_per_GPa": null, "kinetic_energy_and_motion": "O 90%; shifts PO₄ groups"}, {"frequency_cm-1": 222, "symmetry": "Au", "allowed_in": "infrared", "gruneisen_parameter": null, "slope_cm-1_per_GPa": null, "kinetic_energy_and_motion": "O 99%; turns PO₄ groups"}, {"frequency_cm-1": 242, "symmetry": "Bu", "allowed_in": "infrared", "gruneisen_parameter": null, "slope_cm-1_per_GPa": null, "kinetic_energy_and_motion": "O 57%, Nb 36%"}, {"frequency_cm-1": 271, "symmetry": "Au", "allowed_in": "infrared", "gruneisen_parameter": null, "slope_cm-1_per_GPa": null, "kinetic_energy_and_motion": "Nb 52%, O 48%"}, {"frequency_cm-1": 275, "symmetry": "Ag", "allowed_in": "Raman", "gruneisen_parameter": null, "slope_cm-1_per_GPa": null, "kinetic_energy_and_motion": "O 69%, P 31%; shifts PO₄ groups"}, {"frequency_cm-1": 321, "symmetry": "Bu", "allowed_in": "infrared", "gruneisen_parameter": null, "slope_cm-1_per_GPa": null, "kinetic_energy_and_motion": "O 73%, Nb 19%"}, {"frequency_cm-1": 368, "symmetry": "Au", "allowed_in": "infrared", "gruneisen_parameter": null, "slope_cm-1_per_GPa": null, "kinetic_energy_and_motion": "O 97%; bends PO₄ groups"}, {"frequency_cm-1": 383, "symmetry": "Ag", "allowed_in": "Raman", "gruneisen_parameter": null, "slope_cm-1_per_GPa": null, "kinetic_energy_and_motion": "O 85%, P 15%"}, {"frequency_cm-1": 388, "symmetry": "Bu", "allowed_in": "infrared", "gruneisen_parameter": null, "slope_cm-1_per_GPa": null, "kinetic_energy_and_motion": "Nb 54%, O 39%"}, {"frequency_cm-1": 430, "symmetry": "Bg", "allowed_in": "Raman", "gruneisen_parameter": null, "slope_cm-1_per_GPa": null, "kinetic_energy_and_motion": "O 100%; bends PO₄ groups"}, {"frequency_cm-1": 446, "symmetry": "Ag", "allowed_in": "Raman", "gruneisen_parameter": null, "slope_cm-1_per_GPa": null, "kinetic_energy_and_motion": "O 100%; bends PO₄ groups"}, {"frequency_cm-1": 448, "symmetry": "Bu", "allowed_in": "infrared", "gruneisen_parameter": null, "slope_cm-1_per_GPa": null, "kinetic_energy_and_motion": "O 91%; bends PO₄ groups"}, {"frequency_cm-1": 536, "symmetry": "Bu", "allowed_in": "infrared", "gruneisen_parameter": null, "slope_cm-1_per_GPa": null, "kinetic_energy_and_motion": "O 54%, P 39%; bends PO₄ groups"}, {"frequency_cm-1": 545, "symmetry": "Ag", "allowed_in": "Raman", "gruneisen_parameter": null, "slope_cm-1_per_GPa": null, "kinetic_energy_and_motion": "O 63%, P 37%; bends PO₄ groups"}, {"frequency_cm-1": 571, "symmetry": "Bg", "allowed_in": "Raman", "gruneisen_parameter": null, "slope_cm-1_per_GPa": null, "kinetic_energy_and_motion": "O 51%, P 49%; bends PO₄ groups"}, {"frequency_cm-1": 595, "symmetry": "Au", "allowed_in": "infrared", "gruneisen_parameter": null, "slope_cm-1_per_GPa": null, "kinetic_energy_and_motion": "O 52%, P 38%; bends PO₄ groups"}, {"frequency_cm-1": 631, "symmetry": "Ag", "allowed_in": "Raman", "gruneisen_parameter": null, "slope_cm-1_per_GPa": null, "kinetic_energy_and_motion": "O 63%, P 37%; bends PO₄ groups"}, {"frequency_cm-1": 646, "symmetry": "Bu", "allowed_in": "infrared", "gruneisen_parameter": null, "slope_cm-1_per_GPa": null, "kinetic_energy_and_motion": "O 56%, P 36%; bends PO₄ groups"}, {"frequency_cm-1": 908, "symmetry": "Bu", "allowed_in": "infrared", "gruneisen_parameter": null, "slope_cm-1_per_GPa": null, "kinetic_energy_and_motion": "O 67%, P 32%; stretches P–O antisymmetrically"}, {"frequency_cm-1": 921, "symmetry": "Au", "allowed_in": "infrared", "gruneisen_parameter": null, "slope_cm-1_per_GPa": null, "kinetic_energy_and_motion": "O 63%, P 37%; stretches P–O antisymmetrically"}, {"frequency_cm-1": 928, "symmetry": "Ag", "allowed_in": "Raman", "gruneisen_parameter": null, "slope_cm-1_per_GPa": null, "kinetic_energy_and_motion": "O 71%, P 29%; stretches P–O antisymmetrically"}, {"frequency_cm-1": 935, "symmetry": "Bg", "allowed_in": "Raman", "gruneisen_parameter": null, "slope_cm-1_per_GPa": null, "kinetic_energy_and_motion": "O 69%, P 31%; stretches P–O antisymmetrically"}, {"frequency_cm-1": 1053, "symmetry": "Bu", "allowed_in": "infrared", "gruneisen_parameter": null, "slope_cm-1_per_GPa": null, "kinetic_energy_and_motion": "O 93%; stretches P–O"}, {"frequency_cm-1": 1101, "symmetry": "Ag", "allowed_in": "Raman", "gruneisen_parameter": null, "slope_cm-1_per_GPa": null, "kinetic_energy_and_motion": "O 99%; stretches P–O symmetrically"}, {"frequency_cm-1": 1143, "symmetry": "Bu", "allowed_in": "infrared", "gruneisen_parameter": null, "slope_cm-1_per_GPa": null, "kinetic_energy_and_motion": "O 65%, P 34%; stretches P–O antisymmetrically"}, {"frequency_cm-1": 1235, "symmetry": "Ag", "allowed_in": "Raman", "gruneisen_parameter": null, "slope_cm-1_per_GPa": null, "kinetic_energy_and_motion": "O 61%, P 39%; stretches P–O antisymmetrically"}], "bulk_modulus_GPa": 14, "percent_change_of_axes_for_1_percent_of_volume": {"a": 0.2, "b": 0.04, "c": 0.9}}, "structure": {"cell": {"a": 8.915, "b": 5.263, "c": 8.488, "beta": 103.99}, "sites": [["Au", "2a", 0, 0, 0], ["Nb", "2c", 0, 0, 0.5], ["P", "4i", 0.2963, 0, 0.2965], ["O", "4i", 0.1764, 0, 0.4017], ["O", "4i", 0.2245, 0, 0.118], ["O", "8j", 0.0998, 0.2649, 0.6534]], "relaxed_in": "r²SCAN", "starting_structure": "a calculated one from the Alexandria database"}, "ground_state": {"method": "r²SCAN", "program": "dft", "energy_above_hull_meV_per_atom": 30, "magnetic_order": "none"}, "notes_on_the_results": {"notes": ["An imaginary frequency means that in r²SCAN the crystal would distort along that vibration. Moving the atoms along the vibration at 42i cm⁻¹ would lower the space group to P-1.", "No shift counts as a value, since the structure is unstable as calculated.", "Its harmonic spectrum, by frozen waves, has a mode of 54i cm⁻¹ at the zone-boundary point q = (1, 0, 0), so the crystal may distort at 0 K, and all of this is for the undistorted structure."]}, "run_times": {"this_property": ["r²SCAN relaxation in a fixed cell, 7 runs (12 atoms, 196 k-points): from 11 s (2 steps) to 21 s (6 steps) on 16 vCPUs (AMD EPYC), summing to 1.9 min.", "r²SCAN DFPT Γ-point phonons with their ground state, 3 runs (12 atoms, 72 k-points): 11 to 18 s each on 16 vCPUs, summing to 41 s.", "Together these used 42 vCPU-minutes."]}}